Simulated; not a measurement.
{"formula": "GeSi", "space_group": "F-43m", "property": "point defect", "of": {"defect": "interstitial O"}, "method": {"name": "DD-RSH-CAM supercell at one k-point, with the atoms relaxed from where r²SCAN left them after a search in PBEsol, and corrected for its size, with r²SCAN's changes of energy in a larger supercell of 128 atoms", "program": "VASP 6.6.1, with our DFT code for the band gap and the permittivities, and pydefect 0.10.1 for the correction", "known_error": "This sort of defect wasn't checked systematically, but donors' levels deeper than 0.1 eV were 0.4 eV from measured ones on average, and anion vacancies' 0.2 eV; those tests had no larger supercell and no relaxation in the hybrid. This method failed a later check on impurities of many sorts, though it would have passed without the cases in Ge. It missed 6 of 24 measured levels, and we allowed at most a fifth. With each missed one put at a band edge, it was off by 19% of the gap on average, and a guess of mid-gap by 28%. That leaves out 82 more, which it hadn't settled or hadn't been run for. Of the 17 in hosts other than Ge it missed 3, and was off by 14%, against that guess's 25%."}, "notes": ["Charges from 0 to −2 were calculated, in a supercell of 54 atoms whose images lie 11.8 Å apart. There, at one mean-value k-point, away from Γ, VASP relaxed twelve defect structures with PBEsol, and then, with r²SCAN, the best at each charge that the defect held. A relaxation stops, often at its first step in the second functional, once it is predicted to gain under 4 meV more in the first or 8 meV in the second, and that gain is counted. One that runs out of steps may have up to 50 meV left. The size correction (after Kumagai and Oba) uses a static permittivity of 13.0.", "Only its likeliest places were calculated, so a lower one may have been missed. Only the nearest neighbours are listed, so longer bonds may be left out."], "caution": "Some of these results are doubtful; see the notes after them.", "structure": {"cell": {"a": 5.545}, "sites": [["Ge", "4a", 0, 0, 0], ["Si", "4c", 0.25, 0.25, 0.25]], "relaxed_in": "r²SCAN", "starting_structure": "a calculated one from the Materials Project"}, "values": {"host_band_gap_eV": 1.01, "stable_charges": [0], "further_charges_may_be_stable": true, "transition_levels": []}, "ground_state": {"method": "r²SCAN", "program": "our DFT code", "energy_above_hull_meV_per_atom": 13, "magnetic_order": "none"}, "notes_on_the_results": {"notes": ["VASP then relaxed the perfect cell and two of the defect's structures in DD-RSH-CAM, on the same lattice. The perfect cell's atoms hardly moved. The valence-band top is the perfect cell's highest level, moved by r²SCAN's step from its k-point to the true top, and the gap of 1.0 eV is DD-RSH-CAM's by our DFT code. DD-RSH-CAM's share of exact exchange falls from 100% at short range to 8% at long range, which is the inverse of the crystal's electronic permittivity, and is half way between at 0.4 Å.", "With r²SCAN, VASP also relaxed the states that are stable or nearly so in a larger supercell, of 128 atoms whose images lie 15.7 Å apart, and corrected them likewise. That changed their energies by +0.19 eV at 0. DD-RSH-CAM wasn't run in that cell, and its energies at those charges are given the same changes.", "The defect is neutral at every Fermi level, with no level found in the gap. No positive state was found to be stable in the gap. No negative state was found to be stable in the gap.", "Counting from the valence-band top, the study from r²SCAN's energies, in HSE06's gap of 1.1 eV, has no level in the gap.", "At a charge of 0, it has 1 Si at 1.60 Å and 1 Ge at 1.77 Å.", "The defect's own relaxation in DD-RSH-CAM gained 0.04 eV at 0 and 0.02 eV at −2.", "No run was made at a positive charge, since the search stops where PBEsol shows no level of the defect's own for more holes, so such a state isn't ruled out.", "Another form of this crystal is 5 meV per atom lower, so this one may be unstable to a distortion that this supercell can't hold.", "The functionals r²SCAN, HSE06 and DD-RSH-CAM agree that this defect stays neutral, with no donor or acceptor level. Further charges may be stable in each. These results aren't independent: each hybrid starts from r²SCAN's structures and spins and tries no other charge, and r²SCAN takes HSE06's band edges.", "Across a series of dopants between the atoms in this crystal, r²SCAN and HSE06 agree on the trend of the levels that both give as values. Among 7 dopants, 25 pairs of those levels have the same charges and lie at least 5% of the gap apart in some functional, and both put 25 of these pairs in the same order. That leaves out any level that one of them doesn't settle, on which they may agree less. On whether a dopant can turn positive, negative, both or neither anywhere in the gap, they agree for 14 of the 14 whose stable charges both give. DD-RSH-CAM has too few of those levels to be compared.", "The remaining notes are on the crystal's structure and ground state.", "At its size, the gap in r²SCAN is typically 20 to 40% too narrow, by our tests, and can be under half the real one."]}, "run_times": {"this_property": ["Our DFT code, r²SCAN DFPT permittivity and Born charges with their ground state (2 atoms, 7×7×7 k-mesh, 10×10×10 k-mesh for the density and further k-points of its own for the field's response): 20 s on 4 vCPUs (Intel Xeon Platinum 8488C).", "Our DFT code, RPA@r²SCAN dielectric matrix at one q-point with its ground state (2 atoms, 2×2×2 k-mesh, 383 empty bands, 150 eV screening cutoff): 2 s on 4 vCPUs (AMD EPYC).", "Our DFT code, DD-RSH-CAM single point (2 atoms, 7×7×7 k-mesh): 4 s on 16 vCPUs (AMD EPYC).", "Our DFT code, DD-RSH-CAM's screened stand-in single point with band energies (2 atoms, 7×7×7 k-mesh, bands at 3 k-points): 7 s on 16 vCPUs (AMD EPYC).", "Our DFT code, r²SCAN single point (2 atoms, 6×6×6 k-mesh): 2 s on 4 vCPUs (AMD EPYC 9R05).", "Our DFT code, HSE06 single point with band energies (2 atoms, 7×7×7 k-mesh, bands at 3 k-points): 6 s on 16 vCPUs (AMD EPYC).", "Our DFT code, r²SCAN single point with band energies (2 atoms, 432 k-points, bands at 4 k-points): 3 s on 4 vCPUs (Intel Xeon 6975P-C).", "Our DFT code, r²SCAN DFPT Γ-point phonons, permittivity and Born charges with their ground state (2 atoms, 7×7×7 k-mesh, 10×10×10 k-mesh for the density and further k-points of its own for the field's response): 12 s on 4 vCPUs (Intel Xeon 6975P-C).", "pydefect, finite-size charge corrections, 7 runs: 2 to 3 s each on 4 vCPUs (AMD EPYC), summing to 16 s.", "Its runs, timed or not, include those on the perfect crystal, and the semilocal search for the defect's structures."]}}